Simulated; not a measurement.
{"formula": "SrCaPt2Zn", "space_group": "Imm2", "property": "electric field gradients and quadrupole couplings", "method": {"name": "r²SCAN", "program": "dft", "known_error": "These runs use's own PAW data, which differ from the ground state's."}, "notes": ["The gradients are for atoms at rest. Vzz is the tensor's principal value of largest size. A coupling is the size of eQVzz/h, for the isotope's tabulated quadrupole moment Q (Stone, IAEA, INDC(NDS)-0833, 2021).", "Spin–orbit coupling is left out, which can move the gradients at and beside Pt. In our tests it moved some heavy elements' by next to nothing, and Bi's in Bi₂Se₃ by over half.", "We haven't compared a gradient at Pt with measurement, so the known error doesn't cover it."], "caution": "Some of these results are doubtful; see the notes after them.", "values": {"sites": {"Sr": {"Vzz_1e21_V_per_m2": -6.14, "asymmetry": 0.76, "isotope": "87Sr", "quadrupole_coupling_size_MHz": 45.3, "highest_NQR_line_MHz": 7.18}, "Ca": {"Vzz_1e21_V_per_m2": -2.46, "asymmetry": 0.98, "isotope": "43Ca", "quadrupole_coupling_size_MHz": 2.42, "highest_NQR_line_MHz": 0.465}, "Pt": {"Vzz_1e21_V_per_m2": -35.3, "asymmetry": 0.77, "Vzz_axis": "towards a neighbouring Pt"}, "Zn": {"Vzz_1e21_V_per_m2": 9.53, "asymmetry": 0.65, "isotope": "67Zn", "quadrupole_coupling_size_MHz": 28.1, "highest_NQR_line_MHz": 7.88}}}, "structure": {"cell": {"a": 4.292, "b": 5.716, "c": 9.025}, "sites": [["Sr", "2a", 0, 0, 0], ["Ca", "2a", 0, 0, 0.3917], ["Pt", "4d", 0, 0.2553, 0.6986], ["Zn", "2b", 0, 0.5, 0.1967]], "relaxed_in": "r²SCAN", "starting_structure": "a calculated one from the Open Quantum Materials Database"}, "ground_state": {"method": "r²SCAN", "program": "dft", "energy_above_hull_meV_per_atom": 11, "magnetic_order": "none"}, "notes_on_the_results": {"notes": ["By Löwdin's projections in the DFT code, Pt's d orbitals hold 9.21 electrons, and dxy + dx²−y² − (dxz + dyz)/2 − dz² is +0.09, with z along the axis of Vzz. These counts move charge from anions to cations, so they compare only between sites with like neighbours, and to about 0.03 electron. A positive imbalance makes Vzz more positive, but uneven p orbitals, which aren't counted, often outweigh it.", "The gradient at Pt is what is left of large parts that cancel.", "At Sr, Ca and Zn, a coarser mesh of k-points may change the gradient by up to a quarter, or by 0.04 × 10²¹ V/m² where it is small.", "Where the asymmetry is near 1, Vzz's sign and axis say little."]}, "run_times": {"this_property": ["r²SCAN single point with electric field gradients (5 atoms, 3,645 k-points): 69 s on 4 vCPUs (Intel Xeon).", "r²SCAN single point with electric field gradients on a coarser k-mesh as a check (5 atoms, 1,944 k-points): 75 s on 4 vCPUs (Intel Xeon).", "r²SCAN single point (5 atoms, 864 k-points): 39 s on 4 vCPUs (AMD EPYC).", "Together these used 12 vCPU-minutes."]}}